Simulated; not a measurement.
{"formula": "Ba7SrPd3", "space_group": "Cm", "property": "electric field gradients and quadrupole couplings", "method": {"name": "r²SCAN+rVV10", "program": "our DFT code", "known_error": "In our tests on 74 crystals, 83 quadrupole couplings of various elements lay typically 10% from the measured ones, and within 25% four times in five, though small ones can be far off."}, "notes": ["The gradients are for atoms at rest. Vzz is the tensor's principal value of largest size. A coupling is the size of eQVzz/h, for the isotope's tabulated quadrupole moment Q (Stone, IAEA, INDC(NDS)-0833, 2021). A site's number counts its element's sites in the structure's order."], "caution": "Some of these results are doubtful; see the notes after them.", "values": {"sites": {"Ba1": {"Vzz_1e21_V_per_m2": -0.31, "asymmetry": 0.47, "Vzz_axis": "at 19° to its shortest bond (to Pd)", "isotope": "137Ba", "quadrupole_coupling_size_MHz": 1.77, "highest_NQR_line_MHz": 0.917}, "Ba2": {"Vzz_1e21_V_per_m2": 3.3, "asymmetry": 0.06, "Vzz_axis": "at 76° to its shortest bond (to Pd)", "isotope": "137Ba", "quadrupole_coupling_size_MHz": 18.9, "highest_NQR_line_MHz": 9.43}, "Ba3": {"Vzz_1e21_V_per_m2": 2.91, "asymmetry": 0.55, "Vzz_axis": "at 77° to its shortest bond (to Pd)", "isotope": "137Ba", "quadrupole_coupling_size_MHz": 16.6, "highest_NQR_line_MHz": 8.73}, "Ba4": {"Vzz_1e21_V_per_m2": 2.97, "asymmetry": 0.2, "Vzz_axis": "at 83° to its shortest bond (to Pd)", "isotope": "137Ba", "quadrupole_coupling_size_MHz": 16.9, "highest_NQR_line_MHz": 8.52}, "Ba5": {"Vzz_1e21_V_per_m2": 2.95, "asymmetry": 0.53, "Vzz_axis": "at 83° to its shortest bond (to Pd)", "isotope": "137Ba", "quadrupole_coupling_size_MHz": 16.8, "highest_NQR_line_MHz": 8.81}, "Sr": {"Vzz_1e21_V_per_m2": 0.92, "asymmetry": 0.27, "isotope": "87Sr", "quadrupole_coupling_size_MHz": 6.82, "highest_NQR_line_MHz": 1.13}, "Pd1": {"Vzz_1e21_V_per_m2": -2.54, "asymmetry": 0.28, "isotope": "105Pd", "quadrupole_coupling_size_MHz": 40.5, "highest_NQR_line_MHz": 12.0}, "Pd2": {"Vzz_1e21_V_per_m2": -2.95, "asymmetry": 0.37, "isotope": "105Pd", "quadrupole_coupling_size_MHz": 47.1, "highest_NQR_line_MHz": 13.8}}}, "structure": {"cell": {"a": 14.95, "b": 9.043, "c": 10.782, "beta": 133.63}, "sites": [["Ba", "2a", 0, 0, 0], ["Ba", "2a", 0.0715, 0, 0.6712], ["Ba", "2a", 0.5012, 0, 0.994], ["Ba", "4b", 0.253, 0.2445, 0.5054], ["Ba", "4b", 0.3178, 0.2429, 0.1626], ["Sr", "2a", 0.5618, 0, 0.6641], ["Pd", "2a", 0.2848, 0, 0.334], ["Pd", "4b", 0.0355, 0.2501, 0.8324]], "relaxed_in": "r²SCAN+rVV10", "starting_structure": "a calculated one from the Alexandria database"}, "ground_state": {"method": "r²SCAN+rVV10", "program": "our DFT code", "energy_above_hull_meV_per_atom": 8, "magnetic_order": "none"}, "notes_on_the_results": {"notes": ["At Ba1, a coarser mesh of k-points changes the gradient by 13%.", "The gradient at Pd1 and Pd2 is what is left of large parts that cancel. In our repeats of gradients over 0.3 × 10²¹ V/m² that passed our other checks, our DFT code's and VASP's sizes differed by over a quarter at 3 of 36 sites of Pd and 12 of 55 of Pt.", "At Sr, Pd1 and Pd2, a coarser mesh of k-points may change the gradient by up to a quarter, or by 0.04 × 10²¹ V/m² where it is small."]}, "run_times": {"this_property": ["Our DFT code, r²SCAN+rVV10 single point with electric field gradients, 2 runs (11 atoms): 36 s (180 k-points) and 53 s (360 k-points) on 16 vCPUs (AMD EPYC)."]}}